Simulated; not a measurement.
{"formula": "YCoSn2", "space_group": "P-1", "property": "electric field gradients and quadrupole couplings", "method": {"name": "r²SCAN", "program": "dft", "known_error": "In our tests on 74 crystals, none a known magnet or with a U, 83 quadrupole couplings lay typically 10% from the measured ones, but small ones can be far off, and in four salts with nearly degenerate d orbitals Fe's Mössbauer splittings were mostly 1.6 to 3 times too large."}, "notes": ["The gradients are for atoms at rest. Vzz is the tensor's principal value of largest size. A coupling is the size of eQVzz/h, for the isotope's tabulated quadrupole moment Q (Stone, IAEA, INDC(NDS)-0833, 2021). A site's number counts its element's sites in the structure's order.", "Spin–orbit coupling is left out, which can move the gradients at and beside Sn. In our tests it moved some heavy elements' by next to nothing, and Bi's in Bi₂Se₃ by over half.", "The gradients are those of the magnetic state, whose order, uneven filling of the orbitals or slight distortion can give a site a gradient or an asymmetry that the structure's symmetry forbids. Where it makes a site's atoms differ, the largest is given. An NQR line leaves out the hyperfine field of that order, which would split it.", "The remaining notes are on the crystal's structure and ground state.", "r²SCAN puts the magnetic metals Cr, Fe and Co too low in energy beside many of their compounds, so one that has been made can seem unstable, most of all where that element is among its competing phases."], "caution": "Some of these results are doubtful; see the notes after them.", "values": {"sites": {"Y": {"Vzz_1e21_V_per_m2": 2.92, "asymmetry": 0.14}, "Co": {"Vzz_1e21_V_per_m2": -1.92, "asymmetry": 0.41, "Vzz_axis": "towards a neighbouring Sn", "isotope": "59Co", "quadrupole_coupling_size_MHz": 19.5, "highest_NQR_line_MHz": 4.1}, "Sn1": {"Vzz_1e21_V_per_m2": -13.2, "asymmetry": 0.09}, "Sn2": {"Vzz_1e21_V_per_m2": -23.7, "asymmetry": 0.03}}}, "structure": {"cell": {"a": 4.345, "b": 4.382, "c": 9.36, "alpha": 97.13, "beta": 90.03, "gamma": 90.36}, "sites": [["Y", "2i", 0.249, 0.1922, 0.2394], ["Co", "2i", 0.2502, 0.2982, 0.6525], ["Sn", "2i", 0.2501, 0.7541, 0.5], ["Sn", "2i", 0.2506, 0.3369, 0.9168]], "relaxed_in": "r²SCAN", "starting_structure": "a guess, made by putting other elements into a structure that a learned potential had relaxed, and scaling its cell"}, "ground_state": {"method": "r²SCAN", "program": "dft", "energy_above_hull_meV_per_atom": 93, "magnetic_order": "antiferromagnetic"}, "notes_on_the_results": {"notes": ["By Löwdin's projections, Co's d orbitals hold 8.00 electrons, and dxy + dx²−y² − (dxz + dyz)/2 − dz² is −0.05, with z along the axis of Vzz. These counts move charge from anions to cations, so they compare only between sites with like neighbours, and to about 0.03 electron. A positive imbalance makes Vzz more positive, but uneven p orbitals, which aren't counted, often outweigh it.", "At Y, Sn1 and Sn2, a coarser mesh of k-points may change the gradient by up to a quarter, or by 0.04 × 10²¹ V/m² where it is small.", "The remaining notes are on the crystal's structure and ground state.", "The crystal's structure is within 0.1 Å of space group P2_1/m.", "The crystal's relaxation began in space group Cmcm with 8 atoms in the primitive cell, and didn't keep that symmetry.", "Another structure of this formula, one from Alexandria in space group Cmcm, lies 14 meV per atom below the crystal.", "Only some starts reach its moments, and DFT often gives such a metal moments that the real one lacks, so this one's may not be real."]}, "run_times": {"this_property": ["r²SCAN single point with electric field gradients, 2 runs (16 atoms, spin-polarised): 4.2 min (280 k-points) and 13 min (630 k-points) on 16 vCPUs (Intel Xeon).", "r²SCAN single point (16 atoms, 280 k-points, spin-polarised): 4.5 min on 16 vCPUs (Intel Xeon).", "Together these used 5.8 vCPU-hours."]}}